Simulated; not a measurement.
{"formula": "SrRu2As2", "space_group": "I4/mmm", "property": "optical response and colour of a metal", "method": {"name": "r²SCAN", "program": "dft", "known_error": "In our tests on 21 metals, its reflectance near 633 nm missed the measured one by 4 percentage points in the median, but by 19 to 28 in copper, TiN and AuAl₂, and in an earlier test by 38 in VN."}, "notes": ["The spectrum is that of independent particles, without local fields or spin–orbit coupling. The free electrons' damping isn't calculated, but taken as 0.1 eV. The transitions between bands are smeared by 0.1 eV, and their lifetimes, which would smooth peaks and dips, are left out.", "A reflectance is a flat surface's at normal incidence, and the colour is that of its mirror reflection in daylight. They and ε are means over polarisations. The film is free-standing and has that mean ε, and the sunlight is AM1.5G. The sphere is far smaller than the wavelength, and a value for a range is a mean over photon energy. The dip is the lowest clear local minimum from 390 to 750 nm, and its place is only rough.", "The lowest plasmon is taken as the first energy at which ε₁ rises through zero with an ε₂ under 2, or under 5 if that zero is sharp. The strongest peak of energy loss can lie far higher. Over 8 eV ε₁ often grazes zero, so the plasmon can be many eV wide, and another zero could have counted. Its energy hasn't been tested against measurement."], "structure": {"cell": {"a": 4.165, "c": 11.466}, "sites": [["Sr", "2a", 0, 0, 0], ["Ru", "4d", 0, 0.5, 0.25], ["As", "4e", 0, 0, 0.3565]], "relaxed_in": "r²SCAN", "starting_structure": "a calculated one from the Materials Project"}, "values": {"unscreened_plasma_energy_of_free_electrons_eV": 3.44, "least_unscreened_plasma_energy_over_polarisations_eV": 3.28, "polarisation_of_plasmon_and_onset": "none, as they are those of the mean ε", "lowest_plasmon_eV": 17.71, "interband_onset_eV": null, "reflectance_percent": {"450 nm": 44, "550 nm": 44, "633 nm": 42, "650 nm": 43}, "permittivity_at_633_nm": {"ε1": 5.1, "ε2": 14}, "dip_in_reflectance": {"wavelength_nm": 610, "reflectance_percent": 41}, "interband_ε2": {"0.5 eV": 14, "0.75 eV": 13, "1 eV": 12, "1.25 eV": 13, "1.5 eV": 20, "2 eV": 14, "3 eV": 11, "5 eV": 6.9}, "colour_CIELAB": {"L*": 72, "a*": -3, "b*": -1, "C*": 3}, "sunlight_absorbed_by_an_opaque_piece_percent": 54, "daylight_through_a_10_nm_film_percent": 30, "width_of_hyperbolic_range_eV": 0.0, "absorption_of_a_small_sphere_in_water_um2_per_um3": {"400 to 700 nm": 18, "700 to 1350 nm": 6.4}, "mean_interband_ε2_from_800_to_2500_nm": 14}, "ground_state": {"method": "r²SCAN", "program": "dft", "energy_above_hull_meV_per_atom": 0, "magnetic_order": "none"}, "notes_on_the_results": {"notes": ["The free electrons' plasma energy is 3.44 eV (3.5 across c and 3.3 along c). The mean ε₁ first rises through zero at 0.78 eV, but with an ε₂ of 15 that is too damped to count as a plasmon. The lowest zero that is sharp, or has little loss, is the plasmon at 17.71 eV.", "Up to 8 eV, the mean ε₂ of the transitions between bands has local peaks of 20 at 1.5 eV, 8.5 at 4.4 eV and 8.6 at 5.6 eV. It is already over 1 at 0.3 eV, the lowest energy that is looked at, so no onset is given. A clear window, in which it stays under 1 just above the plasmon, is looked for only where the plasmon lies under 5 eV.", "At 633 nm, by axis, ε is 6.9 + 18i across c and 1.7 + 7.1i along c. Depending on the polarisation, it reflects 47% across c and 32% along c, a contrast of 15 points.", "Between 0.5 and 5 eV, a small sphere of it in water absorbs with its most prominent peak at 3.36 eV, where its cross-section for each volume is 32 μm² per μm³ and ε is −1.4 + 8.0i for the polarisation that absorbs most. By 5 eV that cross-section has risen further, to 53. The sphere's plasmon needs ε₁ near −3.5 and a small ε₂.", "From 6.22 eV to 7.21 eV, ε₁ is negative for one polarisation and positive for another, and that is the widest of several such stretches. But to count as hyperbolic it has to be larger in size than ε₂ in both, and no such range is 0.05 eV wide. Within that stretch it comes nearest at 6.37 eV, where ε is 0.65 + 5.4i across c and −1.1 + 9.0i along c."]}, "run_times": {"this_property": ["r²SCAN single point with independent-particle optics (5 atoms, 576 k-points, 45 empty bands): 2.0 min on 4 vCPUs (AMD EPYC)."]}}